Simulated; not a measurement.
{"formula": "Ca2SnO4", "space_group": "Imma", "property": "point defect", "of": {"defect": "La on Ca's site", "site": ["Ca", "4e", 0, 0.25, 0.6114]}, "method": {"name": "r²SCAN supercell at one k-point, searched from several starting structures in PBEsol, relaxed in VASP, given its energies by single points in our DFT code, corrected for its size, and set against HSE06's band edges", "program": "VASP 6.6.1 for the supercells' structures, with our DFT code for their energies, our DFT code for the band edges and the permittivity, and pydefect 0.10.1 for the correction", "known_error": "Twenty donors' levels were 0.15 eV from measured ones on average, but the seven deeper than 0.1 eV were 0.4 off and the worst 1.4; formation energies were 0.5 eV off for Schottky and Frenkel pairs, nearly all in halides, and a like calculation of neutral oxygen vacancies was 0.8 eV off. All those tests but the oxygen vacancies' had VASP's energies for the supercells, and not our DFT code's. The cells weren't relaxed again in our DFT code, which would usually change the energies only slightly."}, "notes": ["Charges from +1 to −1 were calculated, in a supercell of 70 atoms whose images lie 9.5 Å apart. There, at one mean-value k-point, away from Γ, VASP relaxed twelve defect structures with PBEsol, and then, with r²SCAN, the best at each charge that the defect held. A relaxation stops, often at its first step in the second functional, once it is predicted to gain under 4 meV more in the first or 8 meV in the second, and that gain is counted. One that runs out of steps may have up to 50 meV left. The size correction (after Kumagai and Oba) uses a static permittivity of 8.2 to 10.6 by axis. Of two sites it is on the one that is lowest at a charge of +1, by 0.56 eV in PBEsol. Its other charges were started only there, and on another site its levels may differ.", "The remaining notes are on the crystal's structure and ground state.", "The gap in r²SCAN is typically 20 to 30% too narrow, by our tests."], "caution": "Some of these results are doubtful; see the notes after them.", "structure": {"cell": {"a": 6.474, "b": 6.645, "c": 9.523}, "sites": [["Ca", "4a", 0, 0, 0], ["Ca", "4e", 0, 0.25, 0.6114], ["Sn", "4c", 0.25, 0.25, 0.25], ["O", "8h", 0, 0.0373, 0.2486], ["O", "8i", 0.24, 0.25, 0.0364]], "relaxed_in": "r²SCAN", "starting_structure": "a guess, made by putting other elements into another crystal's structure, and relaxing or resizing it with learned potentials"}, "values": {"host_band_gap_eV": 3.74, "stable_charges": [1, 0], "transition_levels": [{"charges": "+1/0", "above_valence_band_eV": 3.68, "below_conduction_band_eV": 0.06, "kind": "shallow donor"}], "formation_energy_with_fermi_level_at_valence_band_top_eV": {"+1": -2.47, "0": 1.21, "-1": 5.06}, "formation_energy_with_fermi_level_in_mid_gap_eV": -0.6, "growth_for_these_energies": {"favours_the_defect": "most", "chemical_potentials_from_elements_at_0_K_eV": {"La": -4.86, "Ca": -3.41}, "in_equilibrium_with": ["the phases into which the crystal would decompose, in its place", "elemental Sn", "solid CaO from the Materials Project", "solid CaSnO₃ from the Materials Project", "solid La₂Sn₂O₇ from the Materials Project"]}}, "ground_state": {"method": "r²SCAN", "program": "our DFT code", "energy_above_hull_meV_per_atom": 77, "magnetic_order": "none"}, "notes_on_the_results": {"notes": ["Aligned by the mean electrostatic potential, HSE06's valence-band top lies 0.78 eV below r²SCAN's, and its conduction-band bottom 0.26 eV above r²SCAN's, whose gap is 2.69 eV with the supercell's settings. These values leave out spin–orbit coupling, which hardly changes the ground state's gap. Unless it is said below, a deep level stays put while those edges move, so its depth changes by that edge's shift.", "The formation energies and levels are from single points in our DFT code with r²SCAN, at the same k-point, on the structures that VASP relaxed: the perfect cell's and the defect's at charges of +1 and −1. The elements' energies are our DFT code's too, as the chemical potentials are. The structures, the spins, the orbitals that decide which states count and the band masses are VASP's. So are r²SCAN's own gap and band edges above.", "The level (+1/0) is shallow: no deeper state of its electron was found by a search that began in PBEsol, and a hydrogen-like model with a calculated band mass of 0.38 free-electron masses binds it by roughly 0.059 eV. No negative state was found to be stable in the gap (though the crossing (+1/−1) lies only 0.03 eV inside the conduction band).", "At a charge of +1, it has 4 O at 2.20 to 2.36 Å, where Ca had 4 O at 2.19 to 2.33 Å.", "At a charge of −1 it or the atoms near it can rearrange, but the best such structure that was found misses being stable by 0.12 eV where it comes nearest: it has 4 O at 2.12 to 2.39 Å, where Ca had 4 O at 2.19 to 2.33 Å, and one O atom has moved 1.6 Å off its site.", "These energies put the crystal 51 meV per atom above its competing phases of other formulas, so it is taken as level with them, which narrows the chemical potentials' range or fixes them.", "Where La has a partly filled d or f shell, its levels are less sure, since r²SCAN misplaces such a shell. At a charge of −1 the extra electrons spread widely from each of the search's usual starting structures that settled in PBEsol, whose conduction band lies too low. So four distorted starting structures were relaxed again at a k-point where that band lies 0.80 eV higher. The lowest structure that kept those electrons localised was relaxed in r²SCAN at the usual k-point, and kept them there too.", "O₂ is taken as no richer than at 1000 K and 1 bar, and all else is at 0 K. With the Fermi level less than 2.47 eV above the valence-band top its energy is below zero, so it would form until it had pushed the Fermi level back. No growth is in equilibrium with so unstable a crystal. Its own atoms' chemical potentials are on average 0.05 eV higher than those that are used, and one element's may be many times that, which would shift the formation energies, but not the levels.", "Only the nearest neighbours are listed, so longer bonds may be left out. HSE06 often makes so wide a gap too narrow, by a few tenths of an eV or, in the widest, by over 2 eV, so levels may lie further from one edge or both than is given, and one just inside the true gap may be missed. The edges' error also passes into the formation energies of charged states, and of those with a shallow or localised carrier.", "The remaining notes are on the crystal's structure and ground state.", "The crystal lies 77 meV per atom above another structure of this formula, a measured one (COD 1529022) in space group Pbam."]}, "run_times": {"this_property": ["Our DFT code, r²SCAN single point (14 atoms, 48 k-points): 10 s on 4 vCPUs (AMD EPYC).", "Our DFT code, HSE06 single point with band energies (14 atoms, 48 k-points, bands at 2 k-points): 51 s on 16 vCPUs (AMD EPYC).", "Our DFT code, r²SCAN single point with band energies (14 atoms, 5×5×5 k-mesh, bands at 4 k-points): 15 s on 4 vCPUs (AMD EPYC).", "Our DFT code, r²SCAN DFPT Γ-point phonons, permittivity and Born charges with their ground state (14 atoms, 48 k-points, further k-points of its own for the field's response): 21 s on 16 vCPUs (AMD EPYC).", "pydefect, finite-size charge corrections, 18 runs: 2 to 3 s each on 4 vCPUs (AMD EPYC), summing to 40 s.", "Our DFT code, r²SCAN single point, 3 runs (70 atoms, 1 k-point): from 28 s (charged cell) to 49 s on 4 vCPUs (Intel Xeon), summing to 1.8 min.", "Its runs, timed or not, include those on the perfect crystal, and any on an element, but not those behind its hull of competing phases."]}}